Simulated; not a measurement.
{"formula": "Pd9CuGa2", "space_group": "P4/mmm", "property": "relaxed structure and formation energy", "method": {"name": "r²SCAN", "program": "dft", "known_error": "On alloys and other crystals with few anions or none in our tests, it missed measured formation enthalpies by 0.05 eV per atom and volumes by 1.5% on average. Its competing phases and elements may have used any of our builds. Put on one zero, their energies agreed within 0.13 meV per atom in nine of ten, but about one magnetic run in fifty ended in another state."}, "notes": ["A learned potential took the relaxation's first steps, and DFT finished it. No distortion of lower symmetry was looked for, except any that an order of spins or orbitals brings, so the crystal may be unstable against one.", "The hull is built from a list of measured and predicted phases of these elements, in the same method. Most of those were relaxed by a learned potential and then loosely by DFT, which in a few left the potential's cell as it was.", "In our tests the cohesive energies of 22 transition metals missed by 0.4 eV per atom on average, and a compound carries its elements' errors in proportion.", "The states at the Fermi level are averaged over about 0.1 eV.", "A label such as Pd1 counts that element's sites, in the structure's order.", "The formation energy is relative to fcc Pd (ferromagnetic in r²SCAN, unlike the real metal; the moments lower that metal by about 10 meV per Pd atom), fcc Cu and α-Ga.", "Our list of phases has no other structure of this formula, so none was compared."], "values": {"formation_energy_eV_per_atom": -0.312, "energy_above_hull_meV_per_atom": 63, "cohesive_energy_eV_per_atom": 4.18, "band_gap_eV": 0.0, "states_at_fermi_level_per_eV_per_atom": 0.95, "unenhanced_sommerfeld_coefficient_mJ_per_K2_per_mol_of_atoms": 2.24, "density_g_per_cm3": 11.09, "volume_Å3_per_atom": 14.49, "magnetic_order": "none", "dimensions_of_bonding": 3, "is_polar": false, "nearest_neighbours_Å": {"Pd–Cu": 2.72, "Pd–Pd": 2.72, "Pd–Ga": 2.73}, "neighbours": {"Pd1": "8 Pd at 2.72 Å and 4 Cu at 2.76 Å [cuboctahedron]", "Pd2": "8 Pd (4 at 2.73 and 4 at 2.76 Å) and 4 Ga at 2.73 Å [cuboctahedron]", "Pd3": "8 Pd at 2.73 Å and 4 Ga at 2.76 Å [cuboctahedron]", "Pd4": "8 Pd (2 at 2.72, 2 at 2.73 and 4 at 2.76 Å), 2 Cu at 2.72 Å and 2 Ga at 2.73 Å [cuboctahedron]", "Cu": "12 Pd (8 at 2.72 and 4 at 2.76 Å) [cuboctahedron]", "Ga": "12 Pd (8 at 2.73 and 4 at 2.76 Å) [cuboctahedron]"}, "shortest_distances_of_other_pairs_Å": {"Cu–Ga": 3.79, "Ga–Ga": 3.83, "Cu–Cu": 3.9}, "lowest_mixture_of_other_formulas": [{"formula": "Pd5Ga", "space_group": "Pnma", "share_of_atoms": 0.5, "formation_energy_eV_per_atom": -0.351, "structure_is_by_analogy": true}, {"formula": "Pd4CuGa", "space_group": "Cmmm", "share_of_atoms": 0.5, "formation_energy_eV_per_atom": -0.398, "structure_is_from": "OQMD"}], "energy_above_that_mixture_meV_per_atom": 63}, "structure": {"cell": {"a": 3.902, "c": 11.414}, "sites": [["Pd", "1a", 0, 0, 0], ["Pd", "2e", 0, 0.5, 0.5], ["Pd", "2g", 0, 0, 0.3321], ["Pd", "4i", 0, 0.5, 0.1654], ["Cu", "1c", 0.5, 0.5, 0], ["Ga", "2h", 0.5, 0.5, 0.3321]], "relaxed_in": "r²SCAN", "before_relaxation": {"source": "a calculated one from the Alexandria database", "space_group": "P4/mmm", "cell": {"a": 3.932, "c": 11.657}, "sites": [["Pd", "1a", 0, 0, 0], ["Pd", "2e", 0, 0.5, 0.5], ["Pd", "2g", 0, 0, 0.3324], ["Pd", "4i", 0, 0.5, 0.1652], ["Cu", "1c", 0.5, 0.5, 0], ["Ga", "2h", 0.5, 0.5, 0.3316]]}}, "notes_on_the_results": {"notes": ["No lower state came from starting with parallel or opposed spins."]}, "run_times": {"relaxation_and_ground_state": ["The learned potential PET-MAD, first guess at the structure, which DFT may not use (12 atoms): 11 s on 4 vCPUs (Intel Xeon).", "r²SCAN single point, 20 runs (12 atoms): from 10 s (243 k-points, light settings) to 1.7 min (243 k-points, spin-polarised, light settings) on 4 vCPUs (Intel Xeon), summing to 9.8 min.", "r²SCAN single point (24 atoms, 98 k-points, spin-polarised, light settings): 16 s on 16 vCPUs (AMD EPYC).", "r²SCAN relaxation (12 atoms, 256 k-points, 6 steps): 14 s on 16 vCPUs (AMD EPYC).", "r²SCAN single point with band energies (12 atoms, 256 k-points, bands at 126 k-points): 11 s on 16 vCPUs (Intel Xeon).", "Together these used 51 vCPU-minutes."]}}